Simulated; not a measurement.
{"formula": "MnS", "space_group": "F-43m", "property": "the electronic and static permittivities, Born charges and optical vibrations at Γ", "method": {"name": "a repeat of the dielectric response, starting from the crystal as relaxed in r²SCAN", "program": "VASP 6.6.1", "run_in": "PBEsol+U", "the_first_calculation_was_run_in": "PBEsol+U", "as_run": ["VASP calculated the response to a field by perturbation theory, and the vibrations at Γ from displacements in PBEsol+U, for the crystal as our DFT code relaxed it, in its magnetic order and averaged over that order's domains."], "by_quantity": ["birefringence: PBEsol+U, of the electrons alone, at long wavelengths, on the crystal relaxed again in that; in size", "electronic permittivity, static permittivity: PBEsol+U, on the crystal relaxed again in that", "refractive index: PBEsol+U, of the electrons alone, at long wavelengths, on the crystal relaxed again in that"], "the_first_calculation_in_general": "Perturbation theory gives the electronic permittivity and Born charges, without dispersion corrections. Where it can't take the ground state's functional, the crystal is relaxed in another. Harmonic vibrations give the ions' part. Against measurements, r²SCAN's electronic permittivity was typically 5% off (HSE06's 2%), at worst 31% high or 66% low, and the top frequency 3%. Across 120 crystals, r²SCAN's static permittivity was typically 4% off below 20, and 21% above. Our DFT code gives the electrons' response and force constants. A repeat uses VASP. Our own scripts take slopes where VASP gives only forces or Berry phases, impose symmetry and sum rules, find the modes, and apply Gonze and Lee's formulas.", "caveats": ["VASP's response to a field is on a fixed k-mesh, and unlike our DFT code's has no test of its own error."]}, "notes": ["VASP calculated the response to a field by perturbation theory, and the vibrations at Γ from displacements in PBEsol+U, for the crystal as our DFT code relaxed it, in its magnetic order and averaged over that order's domains.", "VASP's response to a field is on a fixed k-mesh, and unlike our DFT code's has no test of its own error."], "structure": {"cell": {"a": 5.541}, "sites": [["Mn", "4a", 0, 0, 0], ["S", "4c", 0.25, 0.25, 0.25]], "relaxed_in": "r²SCAN", "starting_structure": "a measured one from the Crystallography Open Database"}, "values": {"electronic_permittivity": 5.56, "static_permittivity": 8.0, "refractive_index": 2.358, "birefringence": 0, "lowest_optical_vibration_at_Γ_in_cm⁻¹": 281, "highest_vibration_at_Γ_without_the_longitudinal_shift_in_cm⁻¹": 281, "highest_vibration_at_Γ_with_the_longitudinal_shift_in_cm⁻¹": 338}, "notes_on_the_results": {"notes": ["Electronic permittivity ε∞, with the ions held: 5.56. Well below the gap and above the vibrations, the mean gives a refractive index of 2.358.", "Born charges in e, as means over directions: Mn +1.88, S −1.88.", "Static permittivity, with the ions free and the cell held: 8.04. The ions' part comes from the vibration at 281 cm⁻¹, whose kinetic energy is 63% S and 37% Mn.", "Optical vibrations at Γ, without the longitudinal shift, in cm⁻¹: 281* (×3). Those marked * are infrared-active. With the field that a long polar wave brings, the highest frequency in any direction is 338 cm⁻¹."]}, "run_times": {"this_calculation": ["VASP, PBEsol+U DFPT permittivity and Born charges with their ground state (8 atoms, 147 k-points, spin-polarised): 37 min on 16 vCPUs (AMD EPYC).", "VASP, PBEsol+U forces in one displaced cell for Γ phonons, 4 runs (8 atoms, 75 k-points, spin-polarised): 78 s to 1.9 min each on 16 vCPUs, summing to 6.5 min.", "Together these used 12 vCPU-hours."]}}